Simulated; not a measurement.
{"formula": "K2Cu2ThS4", "space_group": "C2/m", "property": "electronic permittivity and Born charges", "method": {"name": "HSE06 perturbation theory, with the ions held, on the structure from r²SCAN", "program": "dft", "known_error": "In our tests of HSE06 on 19 crystals without moments, the electronic permittivity was typically 2% from the measured one, and at worst 35% too low."}, "notes": ["The indices and the reflectance, at normal incidence, hold well below the gap and above the vibrations, and the polarisability is by Clausius and Mossotti's relation. A single permittivity is a mean over directions, and the single index and the reflectance follow from the mean electronic permittivity. The principal indices are listed lowest first, and the birefringence is their spread.", "Tensors have x along a and y in the plane of a and b, and a Born tensor is that of the atom at its site's listed position, with a row for each direction of the field. An element's sites are numbered in the structure's order.", "The structure's stability wasn't tested in HSE06.", "The values leave out spin–orbit coupling.", "The remaining notes are on the crystal's structure and ground state.", "r²SCAN puts Cu's and Ag's filled d levels too high, so such a compound's gap is typically 0.6 to 1.1 eV too narrow, and can close."], "caution": "Some of these results are doubtful; see the notes after them.", "structure": {"cell": {"a": 14.533, "b": 4.013, "c": 7.617, "beta": 110.18}, "sites": [["K", "4i", 0.1378, 0, 0.566], ["Cu", "4i", 0.3185, 0, 0.012], ["Th", "2a", 0, 0, 0], ["S", "4i", 0.2028, 0, 0.1728], ["S", "4i", 0.4767, 0, 0.2376]], "relaxed_in": "r²SCAN", "starting_structure": "a measured one from the Crystallography Open Database"}, "values": {"electronic_permittivity": 4.95, "refractive_index": 2.23, "principal_refractive_indices": [1.981, 2.309, 2.368], "birefringence": 0.387, "reflectance_below_the_gap": 0.144, "electronic_polarisability_Å3_per_formula_unit": 28.3, "electronic_permittivity_tensor": [[5.61, 0, 0], [0, 5.33, 0], [0, 0, 3.92]], "born_charges_e": [{"site": "K", "mean": 1.31, "tensor": [[1.12, 0, 0.03], [0, 1.13, 0], [0.03, 0, 1.67]]}, {"site": "Cu", "mean": 0.58, "tensor": [[0.58, 0, -0.17], [0, 0.8, 0], [0.01, 0, 0.35]]}, {"site": "Th", "mean": 4.78, "tensor": [[6.18, 0, 0.41], [0, 5.84, 0], [-0.2, 0, 2.31]]}, {"site": "S1", "mean": -2.07, "tensor": [[-3.05, 0, -0.42], [0, -1.8, 0], [-0.22, 0, -1.36]]}, {"site": "S2", "mean": -2.21, "tensor": [[-1.74, 0, 0.35], [0, -3.05, 0], [0.28, 0, -1.82]]}]}, "ground_state": {"method": "r²SCAN", "program": "dft", "energy_above_hull_meV_per_atom": 1, "magnetic_order": "none"}, "notes_on_the_results": {"notes": ["Those differ slightly, which adds to the error of any difference between the runs, and can by itself fail a check.", "The field's k-mesh was a little too coarse. So HSE06's response is corrected by two thirds of the change that r²SCAN shows from that mesh to a converged one, since HSE06's electronic permittivity changed by about that share in our tests. Uncorrected, the mean electronic permittivity is 4.91.", "Where the gap without exact exchange is narrow or closed, as it is here, HSE06's electronic permittivity can be far off."]}, "run_times": {"this_property": ["HSE06 single point (9 atoms, 48 k-points): 16 s on 16 vCPUs (AMD EPYC).", "HSE06 DFPT permittivity and Born charges with their ground state (9 atoms, 48 k-points): 12 min on 32 vCPUs (AMD EPYC).", "r²SCAN DFPT permittivity and Born charges with their ground state (9 atoms, 48 k-points): 59 s on 16 vCPUs (AMD EPYC).", "r²SCAN DFPT permittivity and Born charges with their ground state (9 atoms, 108 k-points, further k-points of its own for the field's response): 34 s on 16 vCPUs (AMD EPYC).", "Together these used 6.8 vCPU-hours."]}}